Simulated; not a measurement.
{"formula": "Ba2BiCu3O6", "space_group": "P4/mmm", "property": "relaxed structure and formation energy", "method": {"name": "r²SCAN+U (U = 3 eV on Cu)", "program": "dft", "known_error": "On oxides, oxysalts and halides of mono- and divalent Cu in our tests, each left out of the fit of its elements' energies, it missed measured formation enthalpies by 0.02 eV per atom on average. Its competing phases and elements may have used one too. Put on one zero, their energies agreed within 0.13 meV per atom in nine of ten, but about one magnetic run in fifty ended in another state."}, "notes": ["A learned potential took the relaxation's first steps, and DFT finished it. No distortion of lower symmetry was looked for, except any that an order of spins or orbitals brings, so the crystal may be unstable against one.", "The values with spin–orbit coupling rest on a further run, with no atom moved and the spins started along c. All the others leave it out. In our tests on four compounds of Pb, formation energies lay 0.12 eV per atom below measured enthalpies on average without the coupling, and 0.03 below with it.", "The hull is built from a list of measured and predicted phases of these elements, in the same method. Most of those were relaxed by a learned potential and then loosely by DFT, which in a few left the potential's cell as it was.", "The energies of the metals with a U, and of O₂, F₂ and Cl₂, each have a shift that is fitted to measured formation enthalpies.", "A label such as Cu1 counts that element's sites, in the structure's order.", "The formation energy is relative to bcc Ba, rhombohedral Bi, Cu's fitted energy and O₂'s fitted energy.", "Our list of phases has no other structure of this formula, so none was compared.", "Its gap is called direct or indirect in the zone of the magnetic cell, which is twice as large as the crystal's primitive cell and folds its bands.", "In our tests on ten oxides and oxychlorides of divalent Cu, the gap in r²SCAN with a U missed measured ones by 0.4 eV on average, and was from 1.0 too narrow to 0.4 too wide.", "r²SCAN+U can choose the wrong magnetic order, or give one to a crystal that really has none.", "Where Cu is beyond divalent, the gap and the moments can be false: r²SCAN with a U gave both to LaCuO₃, whose films are paramagnetic metals (Wang et al., arXiv:2504.07369, 2025)."], "caution": "Some of these results are doubtful; see the notes after them.", "values": {"formation_energy_eV_per_atom": -1.627, "energy_above_hull_meV_per_atom": 38, "band_gap_eV": 0.66, "gap_is_direct": false, "least_direct_gap_eV": 0.92, "density_g_per_cm3": 7.05, "volume_Å3_per_atom": 15.12, "magnetic_order": "antiferromagnetic", "kind_of_order_is_decided_in_this_method": true, "net_moment_μB_per_formula_unit": 0.0, "formation_energy_with_spin_orbit_eV_per_atom": -1.585, "band_gap_with_spin_orbit_eV": 0.64, "dimensions_of_bonding": 3, "is_polar": false, "nearest_neighbours_Å": {"Cu–O": 1.81, "Bi–O": 2.49, "Ba–O": 2.8}, "neighbours": {"Ba": "8 O (4 at 2.80 and 4 at 2.89 Å)", "Bi": "8 O at 2.49 Å [BiO₈ cube]", "Cu1": "2 O at 1.81 Å (180° apart)", "Cu2": "5 O (4 at 1.96 and 1 at 2.42 Å) [CuO₅ square pyramid]", "O1": "2 Cu at 1.81 and 2.42 Å (180° apart) and 4 Ba at 2.80 Å", "O2": "2 Cu at 1.96 Å (168° apart), 2 Bi at 2.49 Å and 2 Ba at 2.89 Å"}, "shortest_distances_of_other_pairs_Å": {"Bi–Cu": 3.27, "Ba–Cu": 3.36, "Cu–Cu": 3.52, "Ba–Bi": 3.69, "Ba–Ba": 3.89, "Bi–Bi": 3.89}, "lowest_mixture_of_other_formulas": [{"formula": "Ba2Bi2O5", "space_group": "P2_1/c", "share_of_atoms": 0.375, "formation_energy_eV_per_atom": -2.173, "structure_is_from": "the Materials Project"}, {"formula": "CuO", "space_group": "C2/c", "share_of_atoms": 0.25, "formation_energy_eV_per_atom": -0.813, "structure_is_from": "the Materials Project"}, {"formula": "BaCu2O2", "space_group": "I4_1/amd", "share_of_atoms": 0.208, "formation_energy_eV_per_atom": -1.573, "structure_is_from": "the Materials Project"}, {"formula": "BaCuO2", "space_group": "Cmcm", "share_of_atoms": 0.167, "formation_energy_eV_per_atom": -1.914, "structure_is_from": "the Materials Project"}], "energy_above_that_mixture_meV_per_atom": 38}, "structure": {"cell": {"a": 3.894, "c": 11.968}, "sites": [["Ba", "2g", 0, 0, 0.3084], ["Bi", "1a", 0, 0, 0], ["Cu", "1d", 0.5, 0.5, 0.5], ["Cu", "2h", 0.5, 0.5, 0.1469], ["O", "2h", 0.5, 0.5, 0.3487], ["O", "4i", 0, 0.5, 0.1298]], "relaxed_in": "r²SCAN+U (U = 3 eV on Cu)", "before_relaxation": {"source": "a calculated one from the Alexandria database", "space_group": "P4/mmm", "cell": {"a": 3.922, "c": 12.265}, "sites": [["Ba", "2g", 0, 0, 0.3056], ["Bi", "1a", 0, 0, 0], ["Cu", "1d", 0.5, 0.5, 0.5], ["Cu", "2h", 0.5, 0.5, 0.1408], ["O", "2h", 0.5, 0.5, 0.3528], ["O", "4i", 0, 0.5, 0.1283]]}}, "notes_on_the_results": {"notes": ["Through its 8 O, Ba shares faces with 4 Ba, 1 Bi and 4 Cu, and corners with 4 Ba, 4 Bi and 4 Cu. Through its 8 O, Bi shares faces with 2 Ba, edges with 4 Bi and 8 Cu, and corners with 8 Ba. Through its 2 O, Cu1 shares corners with 8 Ba and 2 Cu (Cu–O–Cu 180°). Through its 5 O, Cu2 shares faces with 4 Ba, edges with 4 Bi, and corners with 5 Cu (Cu–O–Cu 168 to 180°).", "Occupations of the d shells' natural orbitals, out of 1 for each spin, with U = 3 eV on Cu: Cu1, 1.00 × 4, 0.85 in both spins; Cu2, majority 1.00 × 3, 0.98, 0.97 and minority 1.00 × 3, 0.98, 0.42.", "The electrons with a U may settle in several states, and this is the lowest that a search found in this cell."]}, "run_times": {"relaxation_and_ground_state": ["The learned potential PET-MAD, first guess at the structure, which DFT may not use (12 atoms): 14 s on 4 vCPUs (AMD EPYC).", "r²SCAN+U single point, 15 runs: from 14 s (12 atoms, 144 k-points, light settings) to 39 s (24 atoms, 72 k-points, spin-polarised, light settings) on 4 vCPUs (AMD EPYC), summing to 6.7 min.", "r²SCAN+U single point, 4 runs (spin-polarised): from 15 s (24 atoms, 72 k-points, light settings) to 56 s (12 atoms, 486 k-points) on 16 vCPUs (AMD EPYC), summing to 1.8 min.", "r²SCAN+U search for the lowest filling of the orbitals, 2 runs (spin-polarised, light settings): 32 s (24 atoms, 8 k-points) and 75 s (12 atoms, 16 k-points) on 4 vCPUs (AMD EPYC).", "r²SCAN+U relaxation, 2 runs (spin-polarised, 7 steps): 27 s (12 atoms, 196 k-points) and 36 s (24 atoms, 64 k-points) on 16 vCPUs (AMD EPYC).", "r²SCAN+U single point with band energies, 3 runs (24 atoms, spin-polarised): from 18 s (100 k-points, bands at 6 k-points) to 46 s (100 k-points, bands at 59 k-points) on 16 vCPUs (AMD EPYC), summing to 83 s.", "r²SCAN+U+SOC single point with band energies (24 atoms, 75 k-points, bands at 10 k-points): 4.0 min on 16 vCPUs (AMD EPYC).", "Together these used 2.8 vCPU-hours."]}}